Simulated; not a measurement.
{"formula": "Na3AuO2", "space_group": "P4_2/mnm", "property": "electronic permittivity and Born charges", "method": {"name": "HSE06 perturbation theory, with the ions held, on the structure from r²SCAN", "program": "dft", "known_error": "In our tests of HSE06 on 19 crystals without moments, the electronic permittivity was typically 2% from the measured one, and at worst 35% too low."}, "notes": ["The indices and the reflectance, at normal incidence, hold well below the gap and above the vibrations, and the polarisability is by Clausius and Mossotti's relation. A single permittivity is a mean over directions, and the single index and the reflectance follow from the mean electronic permittivity. The principal indices are listed lowest first, and the birefringence is their spread.", "Tensors have x along a and y in the plane of a and b, and a Born tensor is that of the atom at its site's listed position, with a row for each direction of the field. An element's sites are numbered in the structure's order.", "The structure's stability wasn't tested in HSE06.", "The values leave out spin–orbit coupling.", "The remaining notes are on the crystal's structure and ground state.", "In our tests on compounds of Rh, Ir, Pd, Pt or Au with oxygen or a halogen, the gap in r²SCAN was typically 30 to 50% narrower than HSE06's, which may itself be too wide."], "values": {"electronic_permittivity": 2.96, "refractive_index": 1.72, "principal_refractive_indices": [1.668, 1.746, 1.746], "birefringence": 0.078, "reflectance_below_the_gap": 0.07, "electronic_polarisability_Å3_per_formula_unit": 10.0, "electronic_permittivity_tensor": [[3.05, 0, 0], [0, 3.05, 0], [0, 0, 2.78]], "born_charges_e": [{"site": "Na1", "mean": 1.08, "tensor": [[1.15, -0.02, 0], [-0.02, 1.15, 0], [0, 0, 0.94]]}, {"site": "Na2", "mean": 1.05, "tensor": [[0.93, 0.09, 0], [-0.07, 1.15, 0], [0, 0, 1.07]]}, {"site": "Au", "mean": 0.04, "tensor": [[0.57, 1.61, 0], [1.61, 0.57, 0], [0, 0, -1.02]]}, {"site": "O", "mean": -1.61, "tensor": [[-2.0, -0.85, 0], [-0.76, -1.8, 0], [0, 0, -1.03]]}]}, "structure": {"cell": {"a": 9.655, "c": 4.566}, "sites": [["Na", "4f", 0.1561, 0.1561, 0], ["Na", "8i", 0.1507, 0.4857, 0], ["Au", "4g", 0.1672, 0.8328, 0], ["O", "8i", 0.0167, 0.6898, 0]], "relaxed_in": "r²SCAN", "starting_structure": "a calculated one from the Materials Project"}, "ground_state": {"method": "r²SCAN", "program": "dft", "energy_above_hull_meV_per_atom": 0, "magnetic_order": "none"}, "run_times": {"this_property": ["HSE06 single point (24 atoms, 12 k-points): 21 s on 16 vCPUs (AMD EPYC).", "HSE06 DFPT permittivity and Born charges with their ground state (24 atoms, 12 k-points, further k-points of its own for the field's response): 68 s on 32 vCPUs (AMD EPYC).", "Together these used 42 vCPU-minutes."]}}